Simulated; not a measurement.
{"material": "amorphous Si₃₇Al₃₃La₃₀ oxide", "nominal_atomic_percent": {"Al": 12.29, "La": 11.17, "O": 62.76, "Si": 13.78}, "how_its_cells_were_made": "The learned potential PET-MAD-S 1.6 cooled 6 melts of about 102 atoms (starting temperature 4200 to 4400 K) at 92 to 97 K/ps, with its pressure corrected to DFT's, to 45% of their starting temperature, and then to 300 K in a few ps. VASP, in r²SCAN+rVV10 without spin, then relaxed each glass's atoms and volume at 0 K. Springs kept the hot anions from pairing. So fast a quench leaves more disorder than a real glass has, and the composition may really crystallise or unmix.", "cell": "Number 2 of 6. One cell's values scatter about the glass's.", "atoms_in_the_cell": {"Al": 12, "La": 12, "O": 64, "Si": 14}, "structure": {"method": "A learned potential's quench, last relaxed in r²SCAN+rVV10 by our DFT code.", "cubic_cell_side_angstrom": 11.208, "positions_angstrom": {"Al": [[6.33, 2.26, 4.8], [6.27, 4.79, 9.55], [2.51, 2.66, 0.42], [4.55, 11.08, 5.41], [4.32, 10.77, 2.05], [0.91, 8.25, 10.42], [10.74, 7.35, 7.63], [0.19, 10.22, 6.34], [8.07, 7.14, 3.3], [5.12, 7.8, 9.19], [1.15, 3.5, 3.35], [0.07, 4.12, 6.73]], "La": [[2.59, 5.77, 8.84], [3.17, 3.43, 5.94], [8.26, 2.58, 10.68], [6.23, 5.9, 6.18], [9.26, 10.4, 10.83], [10.03, 0.65, 3.16], [0.22, 6.33, 4.39], [8.94, 6.68, 10.88], [3.64, 7.1, 1.5], [6.21, 0.29, 8.32], [7.21, 4.41, 2.27], [1.68, 0.88, 8.57]], "O": [[1.7, 4.18, 7.55], [11.06, 2.57, 7.68], [7.46, 4.59, 8.17], [1.1, 1.73, 3.61], [11.18, 11.08, 1.24], [10.58, 8.62, 6.28], [6.79, 2.33, 1.29], [10.51, 0.14, 7.29], [3.3, 0.16, 4.19], [2.82, 4.03, 3.49], [7.46, 0.62, 10.12], [0.01, 6.01, 6.65], [4.03, 10.39, 6.99], [5.25, 3.31, 3.84], [7.36, 5.84, 4.25], [0.77, 4.03, 5.05], [10.14, 1.18, 9.63], [6.99, 3.46, 5.93], [8.06, 9.9, 8.18], [6.98, 8.44, 3.13], [9.54, 7.8, 4.05], [5.37, 10.53, 0.65], [4.34, 3.95, 7.87], [7.63, 1.82, 3.69], [3.56, 8.09, 8.31], [10.42, 4.78, 11.15], [0.72, 10.69, 4.75], [3.72, 5.86, 6.01], [2.03, 1.33, 6.12], [7.32, 4.89, 10.95], [8.01, 8.19, 6.1], [1.14, 3.33, 1.32], [3.77, 2.52, 1.6], [6.52, 7.58, 8.02], [5.56, 9.57, 9.43], [4.79, 5.0, 1.94], [5.72, 9.87, 5.0], [1.56, 9.88, 7.45], [9.66, 2.85, 1.57], [5.39, 1.31, 5.9], [3.11, 3.54, 10.2], [7.53, 8.86, 11.11], [9.24, 10.37, 4.84], [2.45, 6.86, 3.75], [11.08, 4.71, 2.73], [4.98, 7.4, 4.53], [9.13, 7.45, 8.35], [8.44, 2.07, 7.74], [5.01, 6.0, 9.33], [2.1, 7.13, 11.11], [8.22, 0.15, 1.75], [1.35, 9.99, 10.43], [10.49, 8.34, 11.08], [8.54, 6.28, 1.88], [1.82, 1.21, 10.96], [3.93, 1.45, 8.75], [5.59, 0.51, 2.89], [2.77, 8.33, 5.82], [5.78, 3.07, 9.75], [2.64, 10.68, 1.53], [9.48, 4.16, 6.44], [4.44, 9.11, 2.75], [0.74, 7.49, 8.83], [5.12, 7.91, 11.09]], "Si": [[1.83, 0.67, 4.64], [7.91, 8.39, 7.76], [9.97, 1.46, 8.05], [10.8, 3.97, 1.26], [5.6, 8.8, 3.84], [6.98, 1.07, 2.3], [3.02, 9.16, 7.21], [4.28, 2.97, 9.16], [4.16, 3.67, 2.65], [1.44, 11.0, 0.53], [8.15, 3.58, 7.06], [9.23, 8.86, 5.25], [3.43, 7.09, 5.01], [5.97, 9.34, 11.01]]}}, "density": {"method": "The volume that VASP's r²SCAN+rVV10 gave after the learned potential's quench.", "known_error": "It was 4% from the measured density (root mean square) in 45 oxide glasses and dense films.", "g_per_cm3": 4.02}, "thermal_conductivity": {"method": "Calculated by the harmonic theory of Allen and Feldman, in r²SCAN+rVV10 without spin, by our plane-wave PAW DFT code. That relaxed the cell's atoms again at its volume, to 0.003 eV/Å, and found its force constants by perturbation theory, at 500 eV and Γ. They were interpolated to 4×4×4 wavevectors, with the long-ranged forces of the Born charges. A mode's diffusivity sums its couplings to the others by the heat flux, and we gave that sum's delta function a Gaussian's standard deviation of 1.3 meV, which is four spacings of the lower half of the modes. The modes have Bose–Einstein statistics, and the structure is frozen at every temperature. Anharmonicity, the long free paths of sound waves, any electrons' heat and a film's interfaces are left out.", "known_error": "It usually reads low, and it failed its check on films. For about 55 bulk oxide glasses at room temperature, it gave a median 0.8 of the measured value, and 0.65 to 1.1 for eight in ten. About a quarter of those were measured as diffusivities, which we multiplied by our own heat capacities. For 19 oxide and nitride films the median was 0.8 too, but that range was 0.5 to 1.6, and it predicted the changes between one laboratory's films no better than assuming none. In–Zn and In–Ga–Zn oxides read 0.45 to 0.75, and no oxide of Hf or Zr could be checked. Other temperatures are nearly unchecked, and the cold values can be much lower still, as Si₃N₄'s was at 100 K.", "at_300_k_w_per_m_k": 0.711, "along_x_y_and_z_at_300_k_w_per_m_k": [0.753, 0.714, 0.667], "by_temperature_w_per_m_k": {"100 K": 0.362, "150 K": 0.496, "200 K": 0.591, "250 K": 0.66, "300 K": 0.711, "400 K": 0.779, "500 K": 0.819, "600 K": 0.844}}, "dielectric_response": {"method": "Perturbation theory in r²SCAN+rVV10 by our DFT code, on a shifted 2×2×2 mesh, with the ions' part from the harmonic modes at Γ. One soft mode can dominate that part in a cell.", "known_error": "These weren't themselves checked against measurements. In 356 oxide cells both constants were a median 2% above those of a method in VASP, whose static constant erred by about 25% against measured oxides. That one was 1.6 to 1.8 times too high for five of nine films with much La or Zr, and only 0.4 to 0.6 of the four highest measured constants, those of Nb₂O₅, SrTa₂O₆, LaLuO₃ and a bismuth borate.", "electronic_dielectric_constant": 3.01, "static_dielectric_constant": 10.6, "mean_born_charges_e": {"Al": 2.8, "La": 3.94, "O": -1.95, "Si": 3.13}}, "run_times": ["r²SCAN+rVV10 relaxation, perturbation theory with a field and Allen–Feldman sums in our DFT code (102 atoms): 460 s on 16 vCPUs (AMD EPYC)."]}